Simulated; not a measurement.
{"formula": "CuGa2O4", "space_group": "I4_1/amd", "property": "magnetic ground state among collinear orders", "method": {"name": "r²SCAN+U (U = 3 eV on Cu)", "program": "dft", "known_error": "It can choose the wrong order, or give one to a crystal that really has none, and on three antiferromagnets of divalent Cu in our tests, r²SCAN with a U made the strongest coupling 1.3 to 1.9 times the measured one. Its competing phases and elements may have used any of our builds. Put on one zero, their energies agreed within 0.13 meV per atom in nine of ten, but about one magnetic run in fifty ended in another state."}, "notes": ["The moments are spins alone, and a site's is that within a sphere whose radius is about 0.4 of its atom's shortest bond.", "In our tests on ten oxides and oxychlorides of divalent Cu, the gap in r²SCAN with a U missed measured ones by 0.4 eV on average, and was from 1.0 too narrow to 0.4 too wide.", "With a U, an order of the d orbitals can distort a crystal far more than it really does."], "caution": "Some of these results are doubtful; see the notes after them.", "structure": {"origin_choice": 2, "cell": {"a": 6.036, "c": 7.85}, "sites": [["Cu", "4a", 0, 0.75, 0.125], ["Ga", "8d", 0, 0, 0.5], ["O", "16h", 0, 0.0335, 0.2494]], "relaxed_in": "r²SCAN+U (U = 3 eV on Cu)", "starting_structure": "a calculated one from the Alexandria database"}, "values": {"magnetic_order": "antiferromagnetic", "kind_of_order_is_decided_in_this_method": true, "net_moment_μB_per_formula_unit": 0.0, "site_moments_μB": {"Cu": [0.74, -0.74], "O": [0.04, -0.04]}, "list_of_orders": [{"order": "the ground state's order (spins opposed in half of the Cu–Cu pairs at 3.60 Å and all at 5.80 Å)", "energy_meV_per_magnetic_atom": -4.1}, {"order": "spins opposed in half of the Cu–Cu pairs at 3.60 Å and half at 5.80 Å", "energy_meV_per_magnetic_atom": -2.8}, {"order": "spins opposed in 1/4 of the Cu–Cu pairs at 3.60 Å and half at 5.80 Å", "energy_meV_per_magnetic_atom": -2.7}, {"order": "spins opposed in 3/4 of the Cu–Cu pairs at 3.60 Å and half at 5.80 Å", "energy_meV_per_magnetic_atom": -2.2}, {"order": "parallel spins", "energy_meV_per_magnetic_atom": 0}, {"order": "spins opposed in all of the Cu–Cu pairs at 3.60 Å and none at 5.80 Å", "energy_meV_per_magnetic_atom": 0.2}]}, "ground_state": {"method": "r²SCAN+U", "program": "dft", "energy_above_hull_meV_per_atom": 51}, "notes_on_the_results": {"notes": ["By their coarse meshes of k-points, the list's energies can be several meV off.", "The crystal's relaxation began in space group Fd-3m with 14 atoms in the primitive cell, and didn't keep that symmetry.", "Another structure of this formula, one from the Materials Project in space group Imma, lies 35 meV per atom below the crystal.", "Spins are opposed in half of the Cu–Cu pairs at 3.60 Å. The spins form alternating (100) layers, 3.0 Å apart. In the usual cubic axes of the undistorted crystal, they are (110) layers.", "This is the lowest state found from 12 collinear starts. The list's distances and energies, per Cu, are from rougher runs with fewer k-points, on the structure relaxed from parallel spins. With the full k-points, and relaxed only where that promised a gain, this state lies 4.0 meV per Cu below parallel spins. Relaxing this order promised next to no gain, so its structure is the one to which the parallel start relaxed. The list leaves out the state without moments, which lies at +662.", "The electrons with a U may settle in several states, and this is the lowest that a search found in this cell. The orbitals with a U have less symmetry than the starting structure, and the atoms were free to follow. A run that starts from free atoms' orbitals, with high parallel spins, ends instead in a metal. That lies 58 meV per atom above the lowest state that a search of the orbitals finds, with both on a starting guess that a learned potential had relaxed and DFT hadn't."]}}